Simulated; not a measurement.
{"material": "I4₁md NbP(001) on R-3m PtTe(0001)", "family": "joints between two conductors", "design": {"substrate": "PtTe", "film": "NbP", "fit": 1}, "method": "One abrupt interface between two stoichiometric slabs in vacuum, at 0 K, with the film strained to the substrate. Indices are on the axes of each space group's standard setting. Each crystal was relaxed beforehand in r²SCAN+rVV10 in VASP. The learned potential PET-MAD ranked its faces and endings, and with D3 chose the arrangement, and but for magnetic metals and some other magnets set the film's thinning and inner displacements and each slab's far face, which DFT holds as they are. On earlier builds of our DFT code (PAW, 480 eV, dipole correction), r²SCAN+rVV10 first relaxed up to 6 Å on each side of the interface, and the same atoms of each slab alone, for up to three pairs of endings. The reported pair is the one that then had the highest work of separation less the cost of its two cuts, which is the potential's less what the bare slabs gain in DFT. The (001) of NbP is cut with its metal outermost. Wherever its bare slab's outer plane isn't yet wholly of P, the method starts that slab again with its outer bilayer slid and turned over, so that each Nb lies over an atom of P in the next bilayer, and each P over one of Nb. The film is then joined to the substrate again. PET-MAD, with D3, tries 48 placings of the two relaxed slabs as rigid bodies, and r²SCAN+rVV10 relaxes the best. That cell ends 0.08 J/m² above the first, so the first is reported. In the reported joined cell, NbP's outer plane is still wholly of Nb. The other bare slab is the search's own, and may not be its lowest.", "check_against_measurements": {"summary": "The works were compared with published values for 30 pairs. The 6 pairs of solid elements, whose values rest on estimated surface energies, were 0.27 J/m² off (root mean square), but the 24 of a metal on a carbide, nitride or boride, mostly measured as liquid drops and then raised by 28% (the median by which the solid metals' calculated surface energies exceed their liquids' measured surface tensions), were 1.3 J/m² too high on average, and their differences hardly beat predicting none (1.15 against 1.26 J/m²). The work functions of 41 faces, nearly all of elements, were 0.31 eV off, and 0.11 eV too low on average. Works between other compounds, and the distance, are unchecked. About a fifth of the library was added after this comparison: most of its magnets, ordered alloys and semimetals, every crystal of over 24 atoms, and those with Pr, Nd or a noble gas.", "properties": {"work of separation": {"bar": "missed, with an error in a change of 1.18 J/m², against a bar of 0.45 and 1.44 for predicting no change", "least_change_taken_as_resolved": "1.45 J/m²"}, "contact potential": {"bar": "missed, with an error in a change of 0.41 eV, against a bar of 0.30 and 0.82 for predicting no change", "least_change_taken_as_resolved": "0.45 eV"}}}, "warnings": ["Nothing tests how far the two crystals would react in time, or whether this interface could be grown. Other faces, endings or oxygen contents can give very different values."], "caution": "Some of these results are doubtful; see the notes after them.", "substrate": {"formula": "PtTe", "space_group": "R-3m", "lattice_lengths_A": [3.96, 3.96, 20.328], "face": "(0001)", "cells_in_the_ending": 1, "outer_planes_before_relaxing": "Te, Pt at 1.2 Å, Pt at 2.7 Å", "on_the_relaxed_bare_face": "each element's outermost atom lies at a depth of 0.0 Å for Te and 1.2 Å for Pt", "bare_work_function_eV": 4.77}, "film": {"formula": "NbP", "space_group": "I4_1md", "lattice_lengths_A": [3.334, 3.334, 11.399], "face": "(001)", "cells_in_the_ending": 1, "outer_planes_before_relaxing": "Nb, P at 0.9 Å, Nb at 2.8 Å", "on_the_relaxed_bare_face": "each element's outermost atom lies at a depth of 0.0 Å for P and 0.9 Å for Nb", "note": "The lattice lengths are the unstrained crystal's, and the bare levels the strained film's.", "bare_work_function_eV": 4.6}, "fit": "6 cells of NbP(001) on 5 of PtTe(0001), with [100] along [10-10], in 67.9 Å² and 100 atoms; the film is strained by +2.9% and −1.0% in the plane and −0.8% along its normal", "values": {"work_of_separation_J_per_m2": 0.85, "shortest_distance_across_A": null, "contact_potential_eV": -0.17}, "standard_errors": {}, "definitions": {"work_of_separation_J_per_m2": "The energy to part the interface into two relaxed slabs, with the film still strained.", "shortest_distance_across_A": "The shortest distance between an atom of the substrate and one of the film.", "contact_potential_eV": "The film's work function less the substrate's, on the bare faces that join."}, "search": ["the learned potential PET-MAD, with D3's dispersion, relaxed 32 placings, and has a work of separation of 2.45 J/m² for this one, against its own bare slabs", "PtTe ends, before relaxing and in one cell of its face, in Te, Pt at 1.2 Å, Pt at 2.7 Å", "NbP ends, before relaxing and in one cell of its face, in Nb, P at 0.9 Å, Nb at 2.8 Å"], "other_endings": [], "bonding": null, "structure": {"cell_A": [[0.0, 6.859, 0.0], [-9.9, -3.429, 0.0], [0.0, 0.0, 38.4]], "symbols": "Te Pt Pt Te Te Pt Pt Te Te Pt Pt Te Te Pt Pt Te Te Pt Pt Te Te Pt Pt Te Te Pt Pt Te Te Pt Pt Te Te Pt Pt Te Te Pt Pt Te P Nb P Nb P Nb P Nb P Nb P Nb P Nb P Nb P Nb P Nb P Nb P Nb P Nb P Nb P Nb P Nb P Nb P Nb P Nb P Nb P Nb P Nb P Nb P Nb P Nb P Nb P Nb P Nb P Nb P Nb", "substrate_atoms": 40, "positions_from_the_learned_potential_A": [[-5.95, 3.43, 6.55], [-7.93, 2.28, 7.79], [-5.94, 1.14, 9.28], [-7.92, 0.0, 10.53], [-7.95, 2.29, 13.27], [-5.97, 1.15, 14.51], [-5.92, 3.45, 15.97], [-7.84, 2.25, 17.3], [-1.99, 3.43, 6.55], [-3.97, 2.28, 7.79], [-1.98, 1.14, 9.28], [-3.96, 0.0, 10.53], [-3.96, 2.26, 13.28], [-1.96, 1.15, 14.51], [-2.01, 3.45, 15.97], [-3.96, 2.21, 17.32], [-3.97, -0.0, 6.55], [-5.95, -1.15, 7.79], [-3.96, 4.57, 9.28], [-5.94, 3.43, 10.53], [-5.94, -1.14, 13.23], [-3.96, 4.57, 14.5], [-3.96, 0.0, 15.92], [-5.93, -1.13, 17.21], [-7.93, -0.0, 6.55], [-0.01, 2.28, 7.79], [-7.92, -2.29, 9.28], [-0.0, 0.0, 10.53], [-9.87, -1.14, 13.27], [-7.91, -2.28, 14.53], [-7.94, -0.0, 16.0], [-0.08, 2.25, 17.3], [-0.01, 6.86, 6.55], [-1.99, 5.71, 7.79], [-0.0, 4.57, 9.28], [-1.98, 3.43, 10.53], [-1.99, 5.72, 13.23], [-0.02, 4.58, 14.53], [-9.88, 3.43, 15.99], [-1.99, 5.73, 17.2], [-3.94, 0.65, 31.85], [-5.59, 2.37, 30.98], [-2.29, 0.65, 29.05], [-3.94, 2.37, 28.11], [-2.29, 5.81, 26.21], [-3.94, 0.66, 25.28], [-3.95, -1.06, 23.38], [-5.6, 0.68, 22.47], [-3.95, 0.73, 20.53], [-5.64, 2.38, 19.64], [-3.94, 4.08, 31.85], [-5.59, -1.06, 30.98], [-2.29, 4.08, 29.05], [-3.94, -1.06, 28.11], [-2.29, 2.38, 26.21], [-3.94, 4.09, 25.28], [-3.95, 2.38, 23.41], [-5.6, 4.07, 22.46], [-3.95, 4.03, 20.52], [-5.59, -1.06, 19.88], [-7.24, 0.65, 31.85], [-8.89, 2.37, 30.98], [-5.59, 0.65, 29.05], [-7.24, 2.37, 28.11], [-5.59, -1.05, 26.21], [-7.24, 0.66, 25.28], [-7.24, -1.05, 23.39], [-8.9, 0.66, 22.47], [-7.24, 0.7, 20.57], [-8.94, 2.38, 19.8], [-7.24, 4.08, 31.85], [-8.89, -1.06, 30.98], [-5.59, 4.08, 29.05], [-7.24, -1.06, 28.11], [-5.59, 2.38, 26.21], [-7.24, 4.09, 25.28], [-7.25, 2.38, 23.41], [-8.9, -2.77, 22.47], [-7.25, 4.07, 20.56], [-8.86, -1.05, 19.8], [-0.64, 4.08, 31.85], [-2.29, 5.8, 30.98], [-8.89, 0.65, 29.05], [-0.64, 5.8, 28.11], [-8.89, -1.05, 26.21], [-0.64, 4.09, 25.28], [-0.65, 2.38, 23.41], [-2.31, 4.07, 22.46], [-0.65, 4.06, 20.56], [-2.31, 5.8, 19.88], [-0.64, 0.65, 31.85], [-2.29, 2.37, 30.98], [-8.89, -2.78, 29.05], [-0.64, 2.37, 28.11], [-8.89, 2.38, 26.21], [-0.64, 0.66, 25.28], [-0.66, 5.8, 23.39], [-2.31, 0.68, 22.47], [-0.66, 0.7, 20.57], [-2.26, 2.38, 19.64]], "relaxed_positions_A": [[-5.95, 3.43, 6.55], [-7.93, 2.28, 7.79], [-5.94, 1.14, 9.28], [-7.92, 0.0, 10.53], [-7.94, 2.13, 13.29], [-5.96, 0.99, 14.53], [-5.94, 3.29, 16.04], [-7.88, 2.09, 17.29], [-1.99, 3.43, 6.55], [-3.97, 2.28, 7.79], [-1.98, 1.14, 9.28], [-3.96, 0.0, 10.53], [-3.98, 2.13, 13.29], [-1.98, 1.0, 14.52], [-2.01, 3.29, 16.04], [-3.97, 2.04, 17.31], [-3.97, -0.0, 6.55], [-5.95, -1.15, 7.79], [-3.96, 4.57, 9.28], [-5.94, 3.43, 10.53], [-5.95, -1.3, 13.29], [-3.97, 4.42, 14.53], [-3.97, -0.17, 15.94], [-5.97, -1.29, 17.28], [-7.93, -0.0, 6.55], [-0.01, 2.28, 7.79], [-7.92, -2.29, 9.28], [-0.0, 0.0, 10.53], [-9.9, -1.3, 13.3], [-7.92, -2.45, 14.54], [-7.94, -0.18, 16.0], [-0.07, 2.08, 17.29], [-0.01, 6.86, 6.55], [-1.99, 5.71, 7.79], [-0.0, 4.57, 9.28], [-1.98, 3.43, 10.53], [-1.99, 5.57, 13.28], [-0.02, 4.41, 14.54], [-9.91, 3.26, 15.99], [-1.98, 5.57, 17.29], [-3.95, 0.83, 31.89], [-5.6, 2.55, 31.03], [-2.3, 0.84, 29.1], [-3.95, 2.55, 28.16], [-2.3, 5.99, 26.26], [-3.95, 0.84, 25.33], [-3.96, -0.87, 23.43], [-5.6, 0.87, 22.51], [-3.95, 0.94, 20.56], [-5.66, 2.56, 19.55], [-3.95, 4.26, 31.89], [-5.6, -0.88, 31.03], [-2.3, 4.27, 29.1], [-3.95, -0.88, 28.16], [-2.3, 2.56, 26.26], [-3.95, 4.27, 25.33], [-3.96, 2.57, 23.45], [-5.61, 4.26, 22.48], [-3.96, 4.19, 20.53], [-5.59, -0.86, 19.9], [-7.25, 0.83, 31.89], [-8.9, 2.55, 31.03], [-5.6, 0.84, 29.1], [-7.25, 2.55, 28.16], [-5.6, -0.87, 26.26], [-7.25, 0.84, 25.33], [-7.25, -0.87, 23.44], [-8.9, 0.85, 22.5], [-7.24, 0.92, 20.59], [-8.99, 2.58, 19.75], [-7.25, 4.26, 31.89], [-8.9, -0.88, 31.03], [-5.6, 4.27, 29.1], [-7.25, -0.88, 28.16], [-5.6, 2.56, 26.26], [-7.25, 4.27, 25.33], [-7.26, 2.56, 23.45], [-8.91, -2.58, 22.5], [-7.28, 4.24, 20.57], [-8.82, -0.85, 19.73], [-0.65, 4.26, 31.89], [-2.3, 5.98, 31.03], [-8.9, 0.84, 29.1], [-0.65, 5.98, 28.16], [-8.9, -0.87, 26.26], [-0.65, 4.27, 25.33], [-0.66, 2.56, 23.45], [-2.31, 4.26, 22.48], [-0.63, 4.23, 20.57], [-2.31, 6.0, 19.91], [-0.65, 0.83, 31.89], [-2.3, 2.55, 31.03], [-8.9, -2.59, 29.1], [-0.65, 2.55, 28.16], [-8.9, 2.56, 26.26], [-0.65, 0.84, 25.33], [-0.66, 5.99, 23.44], [-2.31, 0.87, 22.51], [-0.66, 0.92, 20.59], [-2.26, 2.56, 19.54]], "largest_force_eV_per_A": 0.045}, "notes_on_the_results": {"warnings": ["Alone, the slab of NbP has rearranged, moving an atom of Nb by 2.0 Å. Its bare levels are that slab's, and the work is measured against it.", "The new slab is one more start, and not a search of the face's reconstructions, and the second joined cell is one more placing. A lower joined cell would have a higher work, and could have another line-up and dipole. The comparison with measurements had each search's own bare slabs and joined cell, so it doesn't test a work that is found this way.", "The two joined cells are within 0.15 J/m² of each other, so either may form."], "why_null": "Values of shortest_distance_across_A and bonding that aren't known to be sound are left out."}, "run_times": ["structure search with the learned potential PET-MAD and D3 (100 atoms): 154 s on 16 vCPUs (AMD EPYC).", "r²SCAN+rVV10 relaxation of a slab in our DFT code, 3 runs (40 to 100 atoms): 70 to 414 s each on 16 vCPUs (AMD EPYC, Intel Xeon).", "r²SCAN+rVV10 single point of a slab in our DFT code, 3 runs (40 to 100 atoms): 53 to 256 s each on 16 vCPUs (AMD EPYC).", "r²SCAN+rVV10 single point of a slab in our DFT code, 4 runs (60 to 100 atoms): 100 to 259 s each on 16 vCPUs (AMD EPYC).", "r²SCAN+rVV10 single point of a slab in our DFT code (40 atoms): 96 s on 8 vCPUs (AMD EPYC).", "r²SCAN+rVV10 relaxation of a slab in our DFT code, 2 runs (60 to 100 atoms): 89 to 319 s each on 16 vCPUs (AMD EPYC).", "search of a film's placings with the learned potential PET-MAD and D3 (100 atoms): 64 s on 16 vCPUs (AMD EPYC)."]}